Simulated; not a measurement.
{"formula": "YScTe3", "space_group": "P2_1/m", "property": "Bader charges", "method": {"name": "r²SCAN+rVV10, with Bader's analysis of the density", "program": "our DFT code", "known_error": "In our tests on over 100 crystals, our DFT code's and VASP's mean charges of an element differed by 0.01 e in the median, and by about 0.3 e at most, in perchlorates, where our DFT code's match a calculation with all the electrons."}, "notes": ["Sites are numbered by element in the order of the structure's list, and are given only where an element's atoms differ by 0.05 e or more.", "A Bader charge is not an oxidation state: in a salt it's usually smaller, and in an alloy it also counts how the atoms share the space.", "Our own script averages the atoms' charges, and gives any maximum of the density on a bond between two like atoms of a non-metal or metalloid to those atoms.", "The values leave out spin–orbit coupling.", "The remaining notes are on the crystal's structure and ground state.", "Without spin–orbit coupling, a narrow gap in r²SCAN+rVV10 of a compound of Sb, Te, Hg or Tl can be too wide as well as too narrow.", "With spin–orbit coupling a gap in r²SCAN+rVV10 is usually too narrow, so it needn't be nearer the real one than the gap without."], "values": {"mean_charges_e": {"Y": 1.82, "Sc": 1.7, "Te": -1.17}, "charges_of_unlike_sites_e": {"Te1": -1.15, "Te2": -1.13, "Te3": -1.24}, "mean_basin_volumes_Å3": {"Y": 16.4, "Sc": 11.9, "Te": 44.7}}, "structure": {"cell": {"a": 7.252, "b": 4.233, "c": 10.797, "beta": 101.26}, "sites": [["Y", "2e", 0.1396, 0.25, 0.1485], ["Sc", "2e", 0.2701, 0.25, 0.5111], ["Te", "2e", 0.5319, 0.25, 0.3365], ["Te", "2e", 0.7403, 0.25, 0.0103], ["Te", "2e", 0.9571, 0.25, 0.6504]], "relaxed_in": "r²SCAN+rVV10", "starting_structure": "a calculated one from the Alexandria database"}, "ground_state": {"method": "r²SCAN+rVV10", "program": "our DFT code", "energy_above_hull_meV_per_atom": 42, "magnetic_order": "none"}, "run_times": {"this_property": ["Our DFT code, r²SCAN+rVV10 single point with Bader charges (10 atoms, 120 k-points): 13 s on 16 vCPUs (AMD EPYC)."]}}